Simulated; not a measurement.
{"formula": "Sr2GeO4", "space_group": "P2_1/c", "property": "lattice thermal conductivity", "of": {"temperature_K": 300}, "method": {"name": "the phonons' Boltzmann equation with three-phonon, four-phonon and isotope scattering, and wave-like tunnelling between branches, on forces from r²SCAN", "program": "The DFT code, phono3py 4.13 and FourPhonon 1.3, with our own scripts for the force constants", "known_error": "In our test of r²SCAN near 300 K on 44 crystals that are bonded in three dimensions, it lay typically 13% above single crystals' measured values and 50% above polycrystals', and one in ten was off by a factor of 2."}, "notes": ["The crystal is taken as perfectly ordered, and any mixing of its elements on one kind of site, as in a solid solution, would usually lower the conductivity, and greatly if their masses differ widely.", "The conductivity is a mean over directions, for the perfect lattice as it is at 0 K, whether or not that survives to this temperature.", "The force constants were fitted to the forces in 70 randomly displaced supercells, with Born charges found by perturbation theory with r²SCAN.", "The strongest bonds set the cubic forces' share, which says little of a loosely held atom.", "The carriers' medians are weighted by the heat that each mode carries, and that of the free path needn't be the product of the other two. These medians follow whichever modes still carry the heat, so more scattering can raise them.", "Branches are counted from the lowest at each wavevector.", "The phonons' mesh has 245 wavevectors, and a listed mode's share of the heat is that of all its equivalent wavevectors together. The modes nearest Γ also stand for the longer waves that the mesh misses, so their shares, and those of the lowest frequencies, depend on the mesh.", "Tunnelling between branches is in the conductivity, and is left out of the shares of the heat and of the medians. Tunnelling isn't calculated again for any figure in grains, with one isotope or without four-phonon scattering.", "The grains' walls are taken to scatter every phonon.", "Wavevectors q are in the reciprocal axes of the conventional cell.", "The remaining notes are on the crystal's structure and ground state.", "The gap in r²SCAN is typically 20 to 30% too narrow, by our tests."], "values": {"conductivity_W_per_m_K": 2.0, "conductivity_by_axis_W_per_m_K": {"a": 1.8, "b": 2.5, "c": 1.8}, "principal_conductivities_W_per_m_K": [1.7, 1.8, 2.5], "isotopically_pure_conductivity_W_per_m_K": 2.0, "conductivity_in_100_nm_grains_W_per_m_K": 1.7, "lattice_thermal_diffusivity_mm2_per_s": 0.9, "isochoric_heat_capacity_MJ_per_m3_K": 2.24, "heat_carriers": {"median_free_path_nm": 15, "median_speed_km_per_s": 2.6, "median_lifetime_ps": 4.6, "percent_of_heat_capacity_that_carries_half_the_heat": 0.71}, "frequency_below_which_heat_is_carried_cm-1": {"50%": 53, "90%": 172}, "percent_of_heat_by_frequency_cm-1": {"0 to 50": 45, "50 to 100": 34, "100 to 150": 9, "150 to 200": 4, "200 to 250": 2, "250 to 300": 0, "300 to 350": 1, "over 350": 5}, "percent_of_heat_by_branch": {"1": 21, "2": 23, "3": 21, "4": 3, "5": 5, "6": 2, "7 to 84": 24}, "modes_that_carry_the_most_heat": [{"branch": 3, "at": "q = (0, 0, 1/5)", "equivalent_wavevectors": 2, "frequency_cm-1": 36, "speed_km_per_s": 5.3, "lifetime_ps": 16, "percent_of_heat": 3.9}, {"branch": 3, "at": "q = (0, 1/7, 1/5)", "equivalent_wavevectors": 4, "frequency_cm-1": 51, "speed_km_per_s": 5.2, "lifetime_ps": 6.7, "percent_of_heat": 2.8}, {"branch": 3, "at": "q = (1/7, 0, 0)", "equivalent_wavevectors": 2, "frequency_cm-1": 46, "speed_km_per_s": 4.5, "lifetime_ps": 12, "percent_of_heat": 2.7}, {"branch": 3, "at": "q = (0, 1/7, 0)", "equivalent_wavevectors": 2, "frequency_cm-1": 40, "speed_km_per_s": 5.8, "lifetime_ps": 8.2, "percent_of_heat": 2.4}, {"branch": 1, "at": "q = (0, 1/7, 0)", "equivalent_wavevectors": 2, "frequency_cm-1": 18, "speed_km_per_s": 2.7, "lifetime_ps": 36, "percent_of_heat": 2.3}, {"branch": 2, "at": "q = (0, 1/7, 0)", "equivalent_wavevectors": 2, "frequency_cm-1": 21, "speed_km_per_s": 3.1, "lifetime_ps": 28, "percent_of_heat": 2.3}, {"branch": 3, "at": "q = (1/7, 1/7, 0)", "equivalent_wavevectors": 4, "frequency_cm-1": 57, "speed_km_per_s": 4.7, "lifetime_ps": 6.1, "percent_of_heat": 2.3}, {"branch": 2, "at": "q = (1/7, 0, −1/5)", "equivalent_wavevectors": 2, "frequency_cm-1": 27, "speed_km_per_s": 3.1, "lifetime_ps": 21, "percent_of_heat": 2.2}], "heat_capacity_weighted_anharmonic_linewidth_percent_of_frequency": 3.4, "cubic_forces_at_classical_thermal_displacements_percent_of_harmonic": 17, "four_phonon_percent_of_heat_carrying_phonons_scattering": 10, "tunnelling_percent_of_conductivity": 24}, "structure": {"cell": {"a": 5.843, "b": 7.218, "c": 11.095, "beta": 116.92}, "sites": [["Sr", "4e", 0.0193, 0.0028, 0.3002], ["Sr", "4e", 0.2994, 0.6535, 0.571], ["Ge", "4e", 0.347, 0.217, 0.5821], ["O", "4e", 0.1437, 0.1693, 0.1379], ["O", "4e", 0.2653, 0.1709, 0.9253], ["O", "4e", 0.2754, 0.5176, 0.061], ["O", "4e", 0.3268, 0.7472, 0.3081]], "relaxed_in": "r²SCAN", "starting_structure": "a calculated one from the Materials Project"}, "ground_state": {"method": "r²SCAN", "program": "dft", "energy_above_hull_meV_per_atom": 0, "magnetic_order": "none"}, "notes_on_the_results": {"notes": ["The direction of the lowest principal value lies 23° from the normal to b and c.", "The conductivity would be 9% higher without four-phonon scattering, and unchanged in the relaxation-time approximation.", "Our own correction for the longest sound waves, which phono3py's mesh samples poorly, gives 12% of the conductivity.", "A separate calculation of its harmonic spectrum, by frozen waves, found no imaginary mode at its own wavevectors."]}, "run_times": {"this_property": ["Drawing of randomly displaced supercells: 4 s on 4 vCPUs (AMD EPYC).", "r²SCAN single point, 70 runs: from 8 s (140 atoms, 1 k-point) to 45 s (140 atoms, 6 k-points) on 16 vCPUs (AMD EPYC), summing to 23 min.", "r²SCAN single point, 4 runs (84 atoms, 2 k-points): 26 to 32 s each on 4 vCPUs (AMD EPYC), summing to 2.0 min.", "r²SCAN DFPT permittivity and Born charges with their ground state (28 atoms, 24 k-points, further k-points of its own for the field's response): 21 s on 16 vCPUs (AMD EPYC).", "phono3py and FourPhonon, phonon Boltzmann transport with three-phonon scattering and randomly sampled four-phonon processes, after a fit of force constants to given forces (28 atoms, 245 three-phonon q-points): 9.9 min on 16 vCPUs (AMD EPYC).", "Together these used 9.1 vCPU-hours."]}}